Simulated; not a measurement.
{"formula": "MnRh6Al5", "space_group": "Cmmm", "property": "orbital make-up of the electronic states", "method": {"name": "r²SCAN, with Löwdin's projections of the states", "program": "our DFT code", "known_error": "In our tests on 61 crystals, our DFT code and VASP agreed within 0.05 eV on a centre and 1 point on a share nine times in ten, but another choice of orbitals often changes a share by 10 to 60% of itself, and typically moves a centre by 0.1 eV, or by 0.3 for an early metal's d and 0.7 for a metal's p."}, "notes": ["Our DFT code projects the states on free atoms' orbitals, made orthogonal by Löwdin's method, and our own script averages over energy, so counts and shares are approximate.", "A shell's centre is the mean energy of the middle 80% of its filled states, over all its element's atoms, and its marks are the means around their 10% and 90% points. Its count includes its share of the bonds, so a formally empty shell has one too.", "Energies are from the Fermi level, and states are counted down to −12 eV, or −17 for Al 3p. A shell may have gaps between its marks, so its centre is a mean and needn't be a level. Weight in a distant band can pull a mark far out, and the centre too.", "Densities of states are of both spins, and are converged to about 5%, except beside narrow peaks and in dips. Those at the Fermi level are averaged over about 0.1 eV, so beside a steep edge they take in its tail.", "The rest of the states lies in shells that aren't named, such as most elements' outer s, or in no orbital, as between the atoms. Most metals' empty p shells aren't projected on, so their neighbours' counts and shares take in part of that weight.", "The remaining notes are on the crystal's structure and ground state.", "r²SCAN can give a metal moments that are too large, or that the real one lacks, and can choose the wrong order."], "structure": {"cell": {"a": 4.224, "b": 12.67, "c": 5.981}, "sites": [["Mn", "2a", 0, 0, 0], ["Rh", "4l", 0, 0.5, 0.2559], ["Rh", "8n", 0, 0.169, 0.2519], ["Al", "2d", 0, 0, 0.5], ["Al", "4i", 0, 0.3356, 0], ["Al", "4j", 0, 0.3336, 0.5]], "relaxed_in": "r²SCAN", "starting_structure": "a calculated one from the Alexandria database"}, "values": {"filled_shells": {"Mn 3d": {"electrons_per_atom": 5.5, "centre_eV": -3.03, "lower_mark_eV": -5.1, "upper_mark_eV": -1.1}, "Rh 4d": {"electrons_per_atom": 8.5, "centre_eV": -3.25, "lower_mark_eV": -5.5, "upper_mark_eV": -1.5}, "Al 3p": {"electrons_per_atom": 2.1, "centre_eV": -4.47, "lower_mark_eV": -7.7, "upper_mark_eV": -1.6}}, "states_at_the_fermi_level_per_eV_per_atom": 0.15, "mean_states_per_eV_per_atom_in_ranges_from_the_fermi_level": {"−1.5 to 0 eV": 0.35, "−0.3 to 0 eV": 0.15, "0 to 0.3 eV": 0.18, "0 to 1.5 eV": 0.4}, "shares_at_the_fermi_level_percent": {"Rh 4d": 56, "Al 3p": 24, "Mn 3d": 8, "the rest": 11}, "states_at_the_fermi_level_per_eV_per_atom_of_its_element": {"Mn 3d": 0.15, "Rh 4d": 0.17, "Al 3p": 0.089}}, "ground_state": {"method": "r²SCAN", "program": "our DFT code", "energy_above_hull_meV_per_atom": 0, "magnetic_order": "ferromagnetic"}, "notes_on_the_results": {"notes": ["Within 1.5 eV of the Fermi level the density of states, per eV and atom and averaged over about 0.1 eV, is highest (0.70) at the lower end of that range. Within 1.5 eV of the Fermi level it is lowest (0.14) at −0.10 eV."]}, "run_times": {"this_property": ["Our DFT code, r²SCAN single point with density of states (12 atoms, 486 k-points, 2,816-point k-mesh for the density of states, spin-polarised): 81 s on 16 vCPUs (AMD EPYC)."]}}